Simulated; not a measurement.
{"material": "amorphous Si₆₀Al₄₀ oxide", "nominal_atomic_percent": {"Al": 14.29, "O": 64.29, "Si": 21.43}, "how_its_cells_were_made": "The learned potential PET-MAD-S 1.6 cooled 6 melts of about 98 atoms (starting temperature 3700 to 4400 K) at 82 to 97 K/ps, with its pressure corrected to DFT's, to 45% of their starting temperature, and then to 300 K in a few ps. VASP, in r²SCAN+rVV10 without spin, then relaxed each glass's atoms and volume at 0 K. Springs kept the hot anions from pairing. So fast a quench leaves more disorder than a real glass has, and the composition may really crystallise or unmix.", "cell": "Number 1 of 6. One cell's values scatter about the glass's.", "atoms_in_the_cell": {"Al": 14, "O": 63, "Si": 21}, "structure": {"method": "A learned potential's quench, last relaxed in r²SCAN+rVV10 by our DFT code.", "cubic_cell_side_angstrom": 11.184, "positions_angstrom": {"Al": [[6.99, 4.64, 10.24], [10.85, 7.36, 3.95], [0.19, 4.58, 2.41], [3.87, 4.69, 9.46], [8.94, 5.57, 9.16], [5.25, 3.82, 4.59], [2.59, 3.8, 6.65], [2.2, 2.27, 9.94], [6.23, 5.45, 2.21], [7.2, 7.58, 0.14], [2.82, 1.54, 5.28], [9.54, 11.15, 4.34], [4.15, 7.3, 0.61], [10.08, 7.15, 1.14]], "O": [[4.58, 10.9, 3.66], [10.46, 1.17, 7.15], [6.47, 3.1, 3.56], [3.64, 0.22, 5.96], [7.69, 4.7, 8.25], [9.5, 10.28, 5.86], [6.17, 0.84, 5.63], [5.05, 10.79, 9.37], [10.26, 7.51, 10.68], [9.87, 5.29, 1.47], [11.11, 0.74, 4.31], [3.62, 1.88, 9.05], [0.8, 8.42, 8.85], [0.67, 7.35, 5.36], [8.43, 1.27, 4.02], [5.73, 1.74, 10.7], [5.96, 1.78, 8.08], [6.03, 4.5, 5.99], [5.56, 9.52, 5.68], [6.91, 7.26, 5.62], [7.12, 4.56, 0.97], [3.34, 7.09, 2.12], [0.04, 5.52, 3.89], [5.84, 6.81, 1.07], [8.83, 3.04, 2.11], [2.09, 1.27, 0.11], [11.06, 7.81, 2.35], [9.05, 7.47, 4.17], [1.18, 4.7, 6.2], [8.83, 4.1, 10.51], [6.79, 8.68, 3.45], [4.8, 5.11, 3.25], [3.68, 3.12, 5.25], [0.33, 0.45, 1.77], [8.54, 5.21, 5.8], [10.1, 10.2, 8.6], [2.65, 10.53, 1.67], [8.41, 7.83, 1.52], [5.41, 4.34, 9.97], [2.34, 1.16, 3.54], [0.81, 2.39, 8.93], [7.4, 5.77, 3.41], [4.15, 8.71, 10.83], [6.74, 8.97, 10.47], [4.59, 7.49, 4.38], [3.4, 4.63, 7.85], [8.0, 0.29, 7.59], [1.76, 2.09, 6.56], [0.76, 10.24, 10.71], [7.71, 6.32, 10.22], [9.18, 9.9, 3.14], [1.36, 5.2, 1.3], [2.61, 5.78, 4.38], [3.41, 6.07, 10.75], [5.47, 10.63, 0.79], [0.99, 5.96, 9.94], [4.35, 1.51, 1.83], [0.5, 2.94, 2.77], [7.85, 2.7, 6.54], [1.31, 11.07, 8.21], [7.02, 1.29, 1.76], [2.53, 3.91, 10.45], [10.2, 6.38, 8.38]], "Si": [[3.77, 6.43, 3.49], [1.96, 5.32, 11.04], [9.52, 11.01, 7.29], [8.34, 8.59, 3.02], [0.46, 10.0, 9.1], [5.0, 10.96, 5.26], [0.64, 1.38, 3.06], [7.95, 6.31, 4.8], [7.01, 1.37, 6.93], [0.0, 7.13, 9.41], [0.76, 1.37, 7.71], [5.34, 9.75, 10.6], [3.53, 0.34, 2.59], [5.94, 8.25, 4.79], [8.73, 4.18, 0.99], [5.67, 1.03, 0.97], [7.67, 2.16, 2.97], [7.47, 4.27, 6.67], [5.05, 1.24, 9.29], [1.16, 5.83, 5.12], [1.44, 11.14, 0.69]]}}, "density": {"method": "The volume that VASP's r²SCAN+rVV10 gave after the learned potential's quench.", "known_error": "It was 4% from the measured density (root mean square) in 45 oxide glasses and dense films.", "g_per_cm3": 2.34}, "thermal_conductivity": {"method": "Calculated by the harmonic theory of Allen and Feldman, in r²SCAN+rVV10 without spin, by our plane-wave PAW DFT code. That relaxed the cell's atoms again at its volume, to 0.003 eV/Å, and found its force constants by perturbation theory, at 500 eV and Γ. They were interpolated to 4×4×4 wavevectors, with the long-ranged forces of the Born charges. A mode's diffusivity sums its couplings to the others by the heat flux, and we gave that sum's delta function a Gaussian's standard deviation of 1.5 meV, which is four spacings of the lower half of the modes. The modes have Bose–Einstein statistics, and the structure is frozen at every temperature. Anharmonicity, the long free paths of sound waves, any electrons' heat and a film's interfaces are left out.", "known_error": "It usually reads low, and it failed its check on films. For about 55 bulk oxide glasses at room temperature, it gave a median 0.8 of the measured value, and 0.65 to 1.1 for eight in ten. About a quarter of those were measured as diffusivities, which we multiplied by our own heat capacities. For 19 oxide and nitride films the median was 0.8 too, but that range was 0.5 to 1.6, and it predicted the changes between one laboratory's films no better than assuming none. In–Zn and In–Ga–Zn oxides read 0.45 to 0.75, and no oxide of Hf or Zr could be checked. Other temperatures are nearly unchecked, and the cold values can be much lower still, as Si₃N₄'s was at 100 K.", "at_300_k_w_per_m_k": 0.868, "along_x_y_and_z_at_300_k_w_per_m_k": [0.878, 0.876, 0.85], "by_temperature_w_per_m_k": {"100 K": 0.414, "150 K": 0.585, "200 K": 0.709, "250 K": 0.799, "300 K": 0.868, "400 K": 0.962, "500 K": 1.02, "600 K": 1.06}}, "dielectric_response": {"method": "Perturbation theory in r²SCAN+rVV10 by our DFT code, on a shifted 2×2×2 mesh, with the ions' part from the harmonic modes at Γ. One soft mode can dominate that part in a cell.", "known_error": "These weren't themselves checked against measurements. In 356 oxide cells both constants were a median 2% above those of a method in VASP, whose static constant erred by about 25% against measured oxides. That one was 1.6 to 1.8 times too high for five of nine films with much La or Zr, and only 0.4 to 0.6 of the four highest measured constants, those of Nb₂O₅, SrTa₂O₆, LaLuO₃ and a bismuth borate.", "electronic_dielectric_constant": 2.25, "static_dielectric_constant": 4.73, "mean_born_charges_e": {"Al": 2.6, "O": -1.62, "Si": 3.11}}, "run_times": ["r²SCAN+rVV10 relaxation, perturbation theory with a field and Allen–Feldman sums in our DFT code (98 atoms): 401 s on 16 vCPUs (AMD EPYC)."]}